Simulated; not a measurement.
{"kind": "the pinning of a ferroelectric domain wall by a point defect", "material": "HfO₂", "phase": "the polar orthorhombic phase (Pca2₁), with its long axis a, its polar and spacer layers of oxygen stacked along b, and its polar axis c. Its non-polar parent is taken as the cubic fluorite", "condition": "a bulk crystal strained across its polar axis, by −2% in both directions, with c relaxed, as in a film", "wall": "180° wall on (010), with the tetragonal pattern kept and the polar layers in register", "domains": "B is A under the operation (−a,b,−c) about a cation's site of the cubic fluorite. The tetragonal pattern is the oxygen columns' alternating shift along a.", "route": "As the wall moves, each oxygen stays within its own tetrahedron of cations.", "defect": "La in place of Hf, with a charge of −1", "site": "at (0, 0, 0) of the non-polar parent's cell", "method": "Plane-wave PAW DFT at 0 K, with no applied field and no zero-point energy, in our DFT code, whose builds are named with the runs below. The main method is r²SCAN+rVV10, on whose forces the structures were relaxed. The periodic cell has 216 sites and two walls, and is 44 Å long. Its vectors are held at the clean cell's, midway through a step. The defect repeats every 7.2 Å along the wall, one to 52 Å², and every energy is for that area. A uniform background balances its charge, with no correction. Its images make a charged sheet, whose field can attract a wall that is more polarisable than a domain. One wall was put at 4 places, 4.9 Å apart. At each, the defect began on its own site, wherever the switching had carried that, and its diffusion wasn't searched. Deep in a domain the defect lies 13.6 Å or more from either wall. Each time DFT relaxed it, the learned potential PET-MAD then relaxed 11 shaken copies, and DFT tried the lowest other forms that it found, and those from the wall's other places, if any. PET-MAD also relaxed up to 10 starts each time with one nearby oxygen moved by about 1 Å. DFT tried up to three low forms from those, and any like forms from the other places, short of a hop, which lowered none of the structures. A wall's stated distance leaves out any slide or lean of under a fifth of a step. At its lowest place, the host's moves and any empty site count from a clean cell whose wall lies only about there, which can shift them by 0.1 Å or more. A climbing elastic band joins each place to the next. It began on the clean wall's path, and on another too where PET-MAD found a lower one from other orders of the moving rows. The values in r²SCAN, PBEsol, LDA and HSE06 are single points on the main method's structures, stretched to each one's own lattice, which tend to agree better than separate relaxations would. At this wall the LDA can favour the form halfway through a step, where it usually has no point. So its barriers, which count from a band's ends, can lie far under its highest climbs, as they did by 21 to 69% in three alloys that are rich in Zr. Our DFT code's energies are on a shifted 2×2×1 k-mesh, at a cutoff of 540 eV (510 in HSE06). Its search for lower electronic states was on for each of those points, which were closed shells, without spin.", "numerical_checks": "For 55 cases in AlN, GaN and ZnO, a cell of 1.5 or 2 times the area, with longer columns, changed 54 bindings by 0.012 eV on average (7% of their mean size, and 0.15 eV at most, though some under 0.04 eV rose by half or more), and one by 0.22 eV, or 46% (GaN's N vacancy with a charge of +3, which took another form in the wider cell). But the barrier through the defect, less the clean wall's, fell in 46 of the 47 that have one, on average by about 100% of its mean size, and in nine enough to change its sign. For three defects in PbTiO₃, at 2.25 times the area, those two changes were 27% and 87%. For six at HfO₂'s Pbca wall, at twice the area, they were 7% and 104%, and for a charged vacancy the second changed sign. At another of HfO₂'s (010) walls three bindings fell by 8 to 38%, most for a charged vacancy that had held the wall partway through a step. So barriers, and such bindings, hold only for the cell that is named. Other walls of fluorites, and the niobates, hadn't been compared so. In 16 cases VASP's bindings on the same structures differed by 4% on average. Three times as many shaken copies changed none of 15 defects in AlN, HfO₂ and PbTiO₃ by over 1 meV, but shakes can miss a lower form altogether. Only fluorites can have had such starts, and the method says if they did. ", "series": ["The 180° wall on (010), with the tetragonal pattern kept and the polar layers in register, moving so that each oxygen stays within its own tetrahedron of cations, in HfO₂, a bulk crystal strained across its polar axis, by −2% in both directions, with c relaxed, as in a film, with a defect at (0, 0, 0) of the non-polar parent's cell, in a supercell of 216 sites, changing the defect", "The 180° wall on (010), with the tetragonal pattern kept and the polar layers in register, moving so that each oxygen stays within its own tetrahedron of cations, in HfO₂, with La in place of Hf, with a charge of −1, at (0, 0, 0) of the non-polar parent's cell, changing the biaxial strain"], "lab_check": "No measured wall energy, barrier or binding energy was found for HfO₂ or ZrO₂, so these values are unchecked. Of the first twelve 180° walls calculated in Hf₀.₅Zr₀.₅O₂, the main method's lowest is the one that is locally Pbca, which is the one that has been imaged (PMC8814215). That is a weak test, since earlier calculations agree. A preprint's line scans find more La at two of HfO₂'s walls than in the domains (arXiv:2603.15041), and our mark, set beforehand, was that La paired with a vacancy binds by over 0.05 eV at more than half of the walls. It does so at four of the six that were calculated, one of them by only 0.07 eV, and the other two give no binding, since the vacancy hops. That too is weak, as it tests only a sign, and our rule for telling a hop was settled after those runs.", "doubts": ["Some of these results are doubtful; see the notes after them."], "frame": "The wall lies in the xy plane, with the domain A above it and B below, and a step moves it upwards, so that B grows. From the non-polar parent, A's cations are shifted against its anions towards +x, and B's towards −x, and at a 90° wall both towards +z as well. A row is a line of atoms along x.", "meanings": "The binding energy is how far the lowest of the wall's places lies below the defect deep in the domain that it prefers. It's about zero or negative for a defect that repels the wall. The highest climb is the largest rise from any place to a later one as the wall passes, where steps beyond those calculated are taken to have the clean barrier.", "binding_energy_eV": {"r²SCAN+rVV10": 0.361, "r²SCAN": 0.346, "PBEsol": 0.36, "LDA": 0.418, "HSE06": 0.347}, "energy_deep_in_B_less_that_deep_in_A_eV": {"r²SCAN+rVV10": 0.0, "r²SCAN": 0.0, "PBEsol": 0.0, "LDA": 0.001, "HSE06": 0.0}, "clean_wall's_barrier_eV": {"r²SCAN+rVV10": 0.163, "r²SCAN": 0.19, "PBEsol": 0.131, "LDA": 0.064, "HSE06": 0.136}, "barrier_of_the_step_through_the_defect_upwards_and_downwards_eV": {"r²SCAN+rVV10": [0.032, 0.748], "r²SCAN": [0.014, 0.697], "PBEsol": [0.005, 0.7], "LDA": [0.001, 0.79]}, "highest_climb_to_pass_the_defect_upwards_and_downwards_eV": {"r²SCAN+rVV10": [0.557, 0.918], "r²SCAN": [0.545, 0.89], "PBEsol": [0.507, 0.867], "LDA": [0.505, 0.923], "HSE06": [0.483, 0.83]}, "as_the_wall_passes": {"states": ["defect deep in A", "wall 8.7 Å below the defect", "top of band 1", "wall 3.7 Å below the defect", "top of band 2", "wall 1.2 Å above the defect", "top of band 3", "wall 3.9 Å above the defect", "defect deep in B"], "energies_eV": {"r²SCAN+rVV10": [0.0, 0.028, 0.557, 0.355, 0.387, -0.361, -0.111, -0.265, 0.0], "r²SCAN": [0.0, 0.028, 0.545, 0.337, 0.351, -0.346, -0.098, -0.22, 0.0], "PBEsol": [0.0, 0.024, 0.507, 0.334, 0.34, -0.36, -0.146, -0.285, 0.0], "LDA": [0.0, 0.024, 0.505, 0.371, 0.372, -0.418, -0.23, -0.398, 0.001], "HSE06": [0.0, 0.026, 0.483, 0.332, 0.31, -0.347, -0.146, -0.268, 0.0]}}, "in_r²SCAN+rVV10": {"clean_wall_energy_mJ_per_m2": 507, "single_domain": {"lattice_Å": {"a": 5.127, "b": 4.917, "c": 5.111}, "tensile_stress_GPa": {"a": -11.0, "b": -10.3, "c": 0.0}, "change_of_polarisation_as_the_wall_passes_by_Berry_phases_µC_per_cm2": 120.4}, "deep_in_A": {"La in place of Hf": {"distances_to_the_nearest_counter_ions_Å": [2.2, 2.28, 2.35, 2.37, 2.42, 2.43, 2.44, 2.97], "Bader_charge": 2.13}, "furthest_move_of_a_host_atom": "O, by 0.34 Å"}, "deep_in_B": {"La in place of Hf": {"distances_to_the_nearest_counter_ions_Å": [2.2, 2.28, 2.35, 2.37, 2.42, 2.43, 2.44, 2.97], "Bader_charge": 2.13}, "furthest_move_of_a_host_atom": "O, by 0.34 Å"}, "at_the_lowest_of_the_wall's_places": {"La in place of Hf": {"distances_to_the_nearest_counter_ions_Å": [2.29, 2.31, 2.36, 2.38, 2.41, 2.42, 2.49, 2.57], "Bader_charge": 2.14}, "furthest_move_of_a_host_atom": "O, by 0.38 Å"}}, "from_the_last_filled_level_to_the_first_empty_one_on_the_k-mesh_deep_in_A_deep_in_B_and_at_the_lowest_place_eV": {"about": "The charged sheet bends the bands across this cell, which can narrow these by 1 eV or more, and in a squat cell its images can widen them. So they're neither the crystal's gap nor a lone defect's level.", "r²SCAN+rVV10": [4.66, 4.65, 4.32], "HSE06": [5.75, 5.75, 5.37], "with_the_walls_and_no_defect": {"r²SCAN+rVV10": 5.03, "HSE06": 6.16}}, "structure_in_r²SCAN+rVV10": {"about": "The atoms within 3.9 Å of the defect at the lowest of the wall's places, in Å from it.", "atoms": ["La 0.000 0.000 0.000", "O -1.471 -1.186 1.297", "O -1.441 1.050 -1.471", "O 1.275 1.300 1.503", "O 1.860 -1.010 -1.083", "O 1.278 -1.577 1.300", "O -1.096 -1.875 -1.060", "O -1.442 1.416 1.462", "O 1.386 1.619 -1.433", "Hf 2.411 -0.139 2.459", "O -0.742 3.268 -0.867", "Hf -0.159 -2.504 2.416", "Hf 2.324 0.116 -2.593", "Hf -0.253 2.398 -2.561", "O 0.579 -0.683 3.424", "Hf 2.444 2.626 0.123", "Hf -2.544 2.535 0.020", "Hf 2.567 -2.592 0.020", "Hf -0.158 2.684 2.479", "Hf -2.667 -2.500 0.123", "Hf -2.719 -0.108 2.466", "O -3.475 -0.850 -0.992", "Hf -0.287 -2.781 -2.552", "Hf -2.861 0.137 -2.563"]}, "notes_on_the_results": {"doubts": ["At 1 of its places the flat wall was no minimum, and all or part of it moved with no barrier."]}, "run_times": ["r²SCAN+rVV10 relaxation of the unit cell in our DFT code, with starts or steps proposed by the learned potential PET-MAD, and its Berry phases, 2 runs (12 atoms): 73 to 84 s each on 8 vCPUs (AMD EPYC).", "r²SCAN+rVV10 relaxations and elastic bands of a clean wall in our DFT code, with starts or steps proposed by the learned potential PET-MAD and a rough term for long-range fields (108 atoms): 6,459 s on 16 vCPUs (Intel Xeon).", "r²SCAN+rVV10 single points in our DFT code, with a search for lower electronic states, 3 runs (108 to 216 atoms): 541 to 4,492 s each on 16 vCPUs (AMD EPYC, AMD EPYC 9755).", "r²SCAN+rVV10 relaxations and elastic bands of the clean wall in the defect's cell, in our DFT code, with starts or steps proposed by the learned potential PET-MAD (216 atoms): 3,916 s on 32 vCPUs (AMD EPYC).", "r²SCAN+rVV10 relaxations of the defect with the wall at one place, in our DFT code, with starts or steps proposed by the learned potential PET-MAD, 6 runs (216 atoms): 401 to 1,474 s each on 16 vCPUs (AMD EPYC, Intel Xeon).", "r²SCAN+rVV10 relaxations in our DFT code, where the defect's forms at the wall's places differed, from each other's (216 atoms): 3,604 s on 16 vCPUs (AMD EPYC).", "a search by the learned potential PET-MAD for forms of the defect with one anion moved far, and r²SCAN+rVV10 relaxations in our DFT code of any low ones, 6 runs (216 atoms): 167 to 761 s each on 16 vCPUs (AMD EPYC, Intel Xeon).", "r²SCAN+rVV10 elastic bands of one step of the wall, in our DFT code, with starts or steps proposed by the learned potential PET-MAD, 3 runs (216 atoms): 2,272 to 3,082 s each on 16 vCPUs (AMD EPYC).", "r²SCAN relaxation of the unit cell in our DFT code, with starts or steps proposed by the learned potential PET-MAD, and its Berry phases, 2 runs (12 atoms): 61 to 83 s each on 8 vCPUs (AMD EPYC).", "r²SCAN single points in our DFT code, with a search for lower electronic states, 2 runs (216 atoms): 4,410 to 4,729 s each on 16 vCPUs (AMD EPYC 9755, Intel Xeon).", "PBEsol relaxation of the unit cell in our DFT code, with starts or steps proposed by the learned potential PET-MAD, and its Berry phases, 2 runs (12 atoms): 63 to 74 s each on 8 vCPUs (AMD EPYC).", "PBEsol single points in our DFT code, with a search for lower electronic states, 2 runs (216 atoms): 607 to 1,403 s each on 16 vCPUs (AMD EPYC, AMD EPYC 9755).", "LDA relaxation of the unit cell in our DFT code, with starts or steps proposed by the learned potential PET-MAD, and its Berry phases, 2 runs (12 atoms): 55 to 128 s each on 8 vCPUs (AMD EPYC).", "LDA single points in our DFT code, with a search for lower electronic states, 2 runs (216 atoms): 327 to 1,150 s each on 16 vCPUs (AMD EPYC 9755, Intel Xeon).", "HSE06 relaxation of the unit cell in our DFT code, with starts or steps proposed by the learned potential PET-MAD, 2 runs (12 atoms): 63 to 91 s each on 8 vCPUs (AMD EPYC, Intel Xeon).", "HSE06 single points in our DFT code, with a search for lower electronic states (216 atoms): 4,489 s on 32 vCPUs (AMD EPYC).", "HSE06 single points in our DFT code, with a search for lower electronic states (216 atoms): 322 s on one H100."]}